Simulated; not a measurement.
{"formula": "RbNa2Np2O7", "space_group": "I4/mmm", "property": "effective masses", "method": {"name": "r²SCAN without spin–orbit coupling or phonons, as the bare bands' conductivity masses, averaged over each edge's carriers at 300 K", "program": "The DFT code and BoltzTraP2 26.3.1"}, "notes": ["A carrier's mass is the harmonic mean over directions.", "The distance to the next band is the least at one k-point, among the states within 0.1 eV of the edge.", "A density-of-states mass is that of one band with both spins which would hold as many carriers.", "The moments are held in their order, which a real crystal may have lost at 300 K. Another order, even of nearly the same energy, can halve or double a heavy mass.", "Values are capped at 50 mₑ. A heavier mass is only rough, and the interpolation's noise can make it far too light.", "In reality an actinide's 5f bands are much changed by spin–orbit coupling and by correlation, which are left out, so the figures for any edge that is made of them are only a rough guide.", "The remaining notes are on the crystal's structure and ground state.", "A partly filled 5f shell has several states in r²SCAN, and a calculation can end in one that is up to 0.1 eV per atom above the lowest, with another gap and another ranking of the magnetic orders.", "The ground state's moments on neptunium are the spins alone, without the orbital moments that spin–orbit coupling brings. The real moments on neptunium, and their order, may be quite different, or they may vanish.", "r²SCAN puts the filled 5f levels of neptunium too high and the empty ones too low, so the real gap may be much wider than r²SCAN's, as it was by 1.5 to 2 eV in our tests of three dioxides.", "The ground state's two gaps alone don't show whether spin–orbit coupling has inverted the bands.", "With spin–orbit coupling a gap in r²SCAN is usually too narrow, unless the bands are inverted, so it needn't be nearer the real one than the gap without.", "r²SCAN can choose the wrong magnetic order, or give one to a crystal that really has none."], "caution": "Some of these results are doubtful; see the notes after them.", "values": {"electron_mass_mₑ": 2.8, "electron_masses_by_direction_mₑ": {"in the ab plane": 1.9, "along c": "over 50"}, "electron_density_of_states_mass_mₑ": 4.5, "effective_density_of_conduction_states_at_300_K_per_cm3": 2.4e+20, "distance_to_the_next_conduction_band_of_its_spin_eV": 0.0, "distance_to_the_conduction_bottom_of_the_other_spin_eV": 0.37, "hole_mass_mₑ": 16, "hole_masses_by_direction_mₑ": {"in the ab plane": 11, "along c": "over 50"}, "hole_density_of_states_mass_mₑ": 21, "effective_density_of_valence_states_at_300_K_per_cm3": 2.4e+21, "distance_to_the_next_valence_band_of_its_spin_eV": 0.0, "distance_to_the_valence_top_of_the_other_spin_eV": 1.19}, "structure": {"cell": {"a": 4.316, "c": 19.406}, "sites": [["Rb", "2a", 0, 0, 0], ["Na", "4d", 0, 0.5, 0.25], ["Np", "4e", 0, 0, 0.3897], ["O", "2b", 0, 0, 0.5], ["O", "4e", 0, 0, 0.2889], ["O", "8g", 0, 0.5, 0.1104]], "relaxed_in": "r²SCAN", "starting_structure": "a calculated one from the Alexandria database"}, "ground_state": {"method": "r²SCAN", "program": "dft", "energy_above_hull_meV_per_atom": 58, "magnetic_order": "ferrimagnetic"}, "notes_on_the_results": {"notes": ["Spin–orbit coupling, which is left out, takes much of r²SCAN's gap, so the real masses may be far from these, and even several times lighter.", "Electrons: 1.85 mₑ in the ab plane and 460 along c, with a harmonic mean of 2.77. Their density-of-states mass, that of one band with both spins which would hold as many carriers as all their valleys do, is 4.47 mₑ. At the edge's own wavevector, the next band of its spin lies 0.01 eV higher. Among the states within 0.1 eV of the edge, that vertical distance falls to zero. The other spin's edge lies about 0.37 eV higher.", "Holes: 10.8 mₑ in the ab plane and 9700 along c, with a harmonic mean of 16.3. Their density-of-states mass, that of one band with both spins which would hold as many carriers as all their valleys do, is 20.7 mₑ. Two bands of one spin meet at the edge, to within 5 meV. The other spin's edge lies about 1.19 eV lower.", "HSE06 puts the conduction bottom in the other spin, so the electrons' masses may differ from these.", "The gap of these bands, 0.60 eV, is well under HSE06's, 3.01, so their edges may be other states than the real ones, or have other shapes.", "The magnetic cell is twice as large as the crystal's primitive cell. That folds the bands, so the next band can be the same one, brought from another wavevector.", "The remaining notes are on the crystal's structure and ground state.", "In its magnetic order, a distortion shifts atoms by up to 0.10 Å, which is averaged out in the structure that is given."], "on_the_method": {"known_error": "We have no test on magnets or on bands as narrow as its holes', whose masses depend strongly on the functional, and whose real carriers often hop as small polarons."}}, "run_times": {"this_property": ["r²SCAN single point with band energies, 6 runs (24 atoms, 100 k-points, spin-polarised): from 28 s (bands at 40 k-points) to 4.2 min (bands at 320 k-points) on 16 vCPUs, summing to 11 min.", "BoltzTraP2, band interpolation and Boltzmann transport (24 atoms, 14 bands, 291 irreducible k-points): 5 s on 4 vCPUs (AMD EPYC).", "Together these used 3.1 vCPU-hours."]}}